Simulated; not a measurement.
{"material": "amorphous Si₈₀B₂₀ oxynitride with 69% N", "family": "silicate glasses and oxynitrides", "design": {"base": "Si", "second": "B", "second_percent": 20, "third": null, "third_percent": 0, "fourth": null, "fourth_percent": 0, "nitrogen": 69}, "nominal_atomic_percent": {"B": 8.29, "N": 40.4, "O": 18.15, "Si": 33.16}, "method": "One cell of this glass, which learned potentials quenched from the melt and DFT then relaxed. One cell's values scatter about the glass's. Springs kept the hot anions from pairing. So fast a quench leaves more disorder than a real glass has, and the composition may really crystallise or unmix. VASP then calculated the cells in r²SCAN+rVV10 at one k-point, without spin. A cell counts as relaxed if no force is over 0.15 eV/Å. A learned potential proposes how the ions follow a strain or a field, and directions in which it slides are pinned. That can leave one cell's modulus a fifth too high. The moduli are Voigt's averages, an upper bound. Neighbours are counted within 1.32 times the cation's usual distance to its three nearest anions, and their means are over the cations. The mean bond length averages each kind of bond's median. The formation energy is from the elements' crystals and molecules, whose runs had their own cutoff and k-meshes, with no correction. The electrons' responses are plain r²SCAN's. The spectrum is of independent electrons on a finer mesh, with the empty bands raised by HSE06's shift. Tauc's line is fitted where α is 30,000 to 200,000 per cm, and no gap is given where it ends well below the cells' lowest transitions. The index is at 633 nm, from ε∞ in a finite field, with that spectrum's dispersion.", "check_against_measurements": {"summary": "Against measurements on dense films and bulk glasses of oxides and oxynitrides, this method's mean error, and its root-mean-square error in a change, were: density 1% low and 5% (45 cases); Young's modulus 18% low and 21% (29 cases); index 1% high and 3% (34 cases); dielectric constant κ 3% low and 37% (76 cases); Tauc gap 13% low and 23% (31 cases, and 1 with no value). Over amorphous materials of all sorts, they were 1% high and 2% for 50 bond lengths, and 1% high and 13% for 53 coordination numbers. No formation energy or thermal conductivity was compared.", "properties": {"density": {"bar": "met", "least_change_taken_as_resolved": "12%"}, "Young's modulus": {"bar": "missed, with an error in a change of 21% (23% among films), against a bar of 11% and 64% for predicting no change", "least_change_taken_as_resolved": "26%"}, "refractive index": {"bar": "missed, with an error in a change of 4.1% among films, against a bar of 3.5% and 19% for predicting no change", "least_change_taken_as_resolved": "7%"}, "dielectric constant κ": {"bar": "missed, with an error in a change of 37% (45% among films), against a bar of 15% and 90% for predicting no change", "least_change_taken_as_resolved": "57%"}, "Tauc gap": {"bar": "missed, with an error in a change of 23%, against a bar of 9% and 39% for predicting no change", "least_change_taken_as_resolved": "26%"}, "mean bond length": {"bar": "missed, with an error in a change of 2.7% among films, against a bar of 2% and 22% for predicting no change", "least_change_taken_as_resolved": "4%"}, "mean coordination number": {"bar": "missed, with an error in a change of 13% (15% among films), against a bar of 10% and 69% for predicting no change", "least_change_taken_as_resolved": "17%"}}}, "caution": "Some of these results are doubtful; see the notes after them.", "atoms_in_the_cell": {"B": 8, "N": 40, "O": 18, "Si": 33}, "density_g_per_cm3": 2.762, "youngs_modulus_gpa": 195.232, "mean_coordination": 3.829, "mean_bond_length_angstrom": 1.672, "formation_energy_ev_per_atom": -1.516, "bulk_modulus_gpa": 128.444, "shear_modulus_gpa": 78.302, "failures": [], "structure_from_the_learned_potential": {"cubic_cell_side_angstrom": 10.404, "positions_angstrom": {"B": [[4.942, 10.011, 6.936], [8.66, 0.725, 0.672], [5.048, 4.798, 7.361], [2.969, 7.507, 9.628], [5.569, 4.061, 9.313], [9.226, 7.61, 9.212], [1.078, 2.558, 2.978], [3.596, 9.631, 9.916]], "N": [[2.649, 4.359, 0.393], [4.604, 7.28, 4.393], [5.824, 8.856, 7.207], [4.389, 4.673, 8.684], [2.089, 6.504, 10.002], [1.122, 8.877, 7.095], [2.443, 9.878, 8.938], [1.32, 2.316, 1.555], [10.224, 8.592, 9.543], [8.717, 6.598, 10.103], [5.684, 9.797, 3.99], [8.294, 2.411, 8.052], [5.59, 2.696, 9.831], [9.155, 8.913, 5.829], [6.068, 3.695, 2.253], [2.343, 6.66, 2.478], [4.026, 2.393, 1.763], [7.351, 7.235, 5.702], [0.125, 4.962, 1.297], [6.169, 8.783, 1.275], [8.844, 1.97, 1.358], [7.656, 0.36, 10.017], [6.223, 1.0, 1.803], [5.153, 6.304, 1.866], [10.141, 3.008, 3.192], [10.122, 0.783, 8.52], [4.906, 1.082, 7.34], [5.079, 2.103, 4.41], [3.73, 4.582, 3.744], [3.683, 8.348, 0.177], [5.256, 6.073, 6.799], [5.836, 7.142, 9.48], [0.556, 8.289, 4.208], [6.9, 4.685, 9.052], [8.282, 7.422, 8.001], [3.752, 9.572, 6.139], [3.438, 7.591, 8.181], [5.823, 3.6, 6.866], [8.188, 8.638, 3.203], [4.762, 0.083, 9.924]], "O": [[3.02, 9.13, 3.511], [10.293, 3.211, 9.852], [7.658, 1.556, 3.951], [1.916, 5.09, 7.871], [1.34, 9.137, 1.613], [7.74, 10.276, 7.3], [6.398, 5.378, 4.153], [9.83, 0.34, 3.708], [8.273, 4.811, 6.786], [3.038, 2.086, 9.577], [9.398, 10.08, 1.133], [2.061, 2.521, 3.958], [7.937, 5.68, 2.012], [10.017, 7.462, 1.664], [3.378, 3.164, 6.104], [10.243, 6.351, 6.411], [0.149, 3.468, 7.183], [1.482, 4.823, 5.293]], "Si": [[2.607, 3.781, 4.798], [10.216, 3.127, 1.191], [2.737, 2.69, 0.717], [8.521, 6.38, 6.571], [4.604, 3.237, 3.143], [6.216, 10.309, 0.468], [5.17, 7.566, 0.636], [8.313, 0.748, 8.477], [9.088, 1.7, 3.117], [0.247, 8.164, 5.876], [2.764, 8.966, 7.435], [4.508, 1.533, 9.038], [6.472, 5.296, 2.516], [7.3, 6.333, 9.225], [7.36, 3.735, 7.644], [5.643, 2.489, 1.136], [6.68, 8.922, 2.883], [10.34, 8.832, 0.868], [4.835, 2.39, 6.128], [5.091, 7.431, 7.908], [1.758, 8.265, 2.947], [6.165, 1.034, 3.577], [9.991, 2.547, 8.429], [9.287, 6.086, 1.233], [1.72, 5.655, 1.102], [5.905, 6.482, 5.241], [0.822, 4.866, 6.75], [9.412, 9.226, 4.128], [4.227, 8.973, 4.563], [3.884, 6.224, 3.124], [0.707, 9.776, 8.57], [2.79, 5.067, 9.243], [7.608, 8.726, 6.755]]}}, "structure_relaxed_by_dft": {"cubic_cell_side_angstrom": 10.383, "positions_angstrom": {"B": [[4.943, 9.994, 6.919], [8.617, 0.727, 0.678], [5.014, 4.791, 7.326], [2.93, 7.499, 9.603], [5.548, 4.055, 9.302], [9.228, 7.595, 9.193], [1.088, 2.544, 2.991], [3.593, 9.607, 9.912]], "N": [[2.648, 4.348, 0.393], [4.618, 7.287, 4.344], [5.818, 8.828, 7.169], [4.374, 4.661, 8.655], [2.057, 6.489, 9.978], [1.113, 8.862, 7.087], [2.442, 9.857, 8.926], [1.322, 2.315, 1.565], [10.21, 8.582, 9.535], [8.726, 6.561, 10.065], [5.676, 9.78, 3.998], [8.29, 2.415, 8.036], [5.574, 2.697, 9.814], [9.123, 8.896, 5.817], [6.058, 3.671, 2.249], [2.335, 6.659, 2.47], [4.025, 2.367, 1.754], [7.335, 7.213, 5.701], [0.12, 4.935, 1.314], [6.144, 8.748, 1.28], [8.852, 1.961, 1.367], [7.629, 0.373, 9.989], [6.229, 0.984, 1.8], [5.139, 6.268, 1.843], [10.135, 3.003, 3.221], [10.102, 0.784, 8.504], [4.887, 1.079, 7.328], [5.075, 2.096, 4.402], [3.722, 4.578, 3.726], [3.665, 8.318, 0.173], [5.21, 6.058, 6.749], [5.833, 7.136, 9.443], [0.547, 8.268, 4.197], [6.879, 4.673, 9.034], [8.288, 7.429, 7.985], [3.747, 9.555, 6.131], [3.416, 7.578, 8.164], [5.82, 3.595, 6.854], [8.158, 8.61, 3.19], [4.761, 0.076, 9.907]], "O": [[3.003, 9.132, 3.504], [10.294, 3.205, 9.828], [7.651, 1.553, 3.949], [1.914, 5.104, 7.847], [1.314, 9.149, 1.617], [7.72, 10.275, 7.271], [6.386, 5.359, 4.136], [9.817, 0.328, 3.69], [8.281, 4.81, 6.8], [3.025, 2.072, 9.551], [9.303, 10.027, 1.149], [2.077, 2.511, 3.972], [7.91, 5.661, 1.98], [10.005, 7.435, 1.664], [3.385, 3.185, 6.102], [10.23, 6.345, 6.412], [0.181, 3.447, 7.158], [1.488, 4.835, 5.275]], "Si": [[2.613, 3.789, 4.793], [10.201, 3.118, 1.19], [2.733, 2.678, 0.716], [8.508, 6.375, 6.564], [4.586, 3.22, 3.131], [6.207, 10.268, 0.472], [5.149, 7.539, 0.621], [8.294, 0.757, 8.458], [9.083, 1.704, 3.129], [0.24, 8.166, 5.863], [2.756, 8.96, 7.421], [4.502, 1.525, 9.024], [6.455, 5.268, 2.5], [7.292, 6.311, 9.212], [7.348, 3.733, 7.634], [5.646, 2.468, 1.129], [6.635, 8.848, 2.9], [10.294, 8.822, 0.878], [4.837, 2.386, 6.117], [5.066, 7.41, 7.87], [1.745, 8.261, 2.937], [6.16, 1.024, 3.57], [9.984, 2.54, 8.406], [9.271, 6.064, 1.229], [1.708, 5.639, 1.1], [5.894, 6.471, 5.216], [0.823, 4.863, 6.732], [9.374, 9.203, 4.121], [4.215, 8.975, 4.552], [3.88, 6.217, 3.099], [0.712, 9.76, 8.566], [2.791, 5.063, 9.221], [7.588, 8.711, 6.753]]}}, "notes_on_the_results": {"known_limit": "Over the 6 cells of amorphous Si₈₀B₂₀ oxynitride with 69% N, 3 of the 49 B atoms have only two neighbours. The learned potential's fast quench often leaves such atoms, so boron's coordination here, and the properties that depend on it, needn't be a real glass's."}, "run_times": ["melt and quench on the learned potential PET-MAD-S 1.6 (with VASP's single points, to correct its pressure), 6 runs (99 to 101 atoms): 4,828 to 7,001 s each on 4 vCPUs (AMD EPYC).", "r²SCAN+rVV10 relaxation in VASP, 6 runs (99 to 101 atoms): 240 to 465 s each on 16 vCPUs (AMD EPYC).", "r²SCAN response to a field in VASP, 4 runs (99 to 101 atoms): 711 to 1,186 s each on 16 vCPUs (AMD EPYC).", "r²SCAN+rVV10 force constants in VASP, 4 runs (99 to 101 atoms): 324 to 720 s each on 16 vCPUs (AMD EPYC, Intel Xeon).", "r²SCAN+rVV10 elastic constants in VASP, 6 runs (99 to 101 atoms): 525 to 801 s each on 16 vCPUs (AMD EPYC, Intel Xeon).", "HSE06 levels in VASP, 4 runs (99 to 101 atoms): 52 to 141 s each on 16 vCPUs (AMD EPYC).", "r²SCAN optical spectrum in VASP, 4 runs (99 to 101 atoms): 275 to 393 s each on 16 vCPUs (AMD EPYC, Intel Xeon)."]}